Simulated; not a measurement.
{"formula": "Ba3Y4O9", "space_group": "R32", "property": "Raman spectrum", "method": {"name": "harmonic modes at Γ, from force constants, Born charges and Raman tensors by perturbation theory in r²SCAN, with Placzek's formula for a powder's areas at 532 nm and 300 K, off resonance", "program": "The DFT code, with our own scripts for the modes, their symmetries and their areas", "known_error": "In our tests on 40 insulators, half of 110 measured Raman lines were met within 1.4%, and nine in ten within 7%; the line of largest area was the one that is measured strongest in 8 of 10 crystals (whose spectra we took from memory), and no efficiency was set against a measured one."}, "notes": ["Strongest means of largest area. Widths aren't calculated, and a narrow line may stand taller.", "Only a few kinds of bond are examined in naming a mode's motion, so it may also stretch others.", "Polar modes are given at their transverse frequencies, with only the Raman area that is scattered within about 15 cm⁻¹ of those. Their longitudinal and oblique waves scatter at other frequencies, and are left out of the lines, the total and the shares.", "Wavevectors q are in the reciprocal axes of the conventional cell.", "The remaining notes are on the crystal's structure and ground state.", "The gap in r²SCAN is typically 20 to 30% too narrow, by our tests."], "caution": "Some of these results are doubtful; see the notes after them.", "structure": {"cell": {"a": 6.096, "c": 25.438}, "sites": [["Ba", "3a", 0, 0, 0], ["Ba", "6c", 0, 0, 0.4169], ["Y", "6c", 0, 0, 0.1565], ["Y", "6c", 0, 0, 0.2819], ["O", "9d", 0.4357, 0, 0], ["O", "18f", 0.0138, 0.5694, 0.4437]], "relaxed_in": "r²SCAN", "starting_structure": "a calculated one from the Materials Project"}, "values": {"lines_allowed_by_symmetry": 22, "strongest_line_cm-1": 319, "strongest_line_percent_of_area": 19, "strongest_line_efficiency_1e-9_per_cm_per_sr": 52, "total_efficiency_1e-9_per_cm_per_sr": 270, "lines": [{"frequency_cm-1": 80, "symmetry": "E", "area_percent_of_strongest": 6, "kinetic_energy_and_motion": "Ba 64%, O 21%, Y 16%"}, {"frequency_cm-1": 83, "symmetry": "E", "area_percent_of_strongest": 18, "kinetic_energy_and_motion": "Ba 73%, Y 15%"}, {"frequency_cm-1": 108, "symmetry": "A1", "area_percent_of_strongest": 33, "kinetic_energy_and_motion": "Ba 91%"}, {"frequency_cm-1": 110, "symmetry": "E", "area_percent_of_strongest": 36, "kinetic_energy_and_motion": "Ba 77%"}, {"frequency_cm-1": 148, "symmetry": "E", "area_percent_of_strongest": 71, "kinetic_energy_and_motion": "O 59%, Ba 27%"}, {"frequency_cm-1": 157, "symmetry": "E", "area_percent_of_strongest": 18, "kinetic_energy_and_motion": "O 58%, Y 35%"}, {"frequency_cm-1": 166, "symmetry": "A1", "area_percent_of_strongest": 51, "kinetic_energy_and_motion": "Y 76%, O 23%"}, {"frequency_cm-1": 178, "symmetry": "E", "area_percent_of_strongest": 14, "kinetic_energy_and_motion": "Y 61%, O 38%"}, {"frequency_cm-1": 198, "symmetry": "A1", "area_percent_of_strongest": 25, "kinetic_energy_and_motion": "O 76%, Y 21%"}, {"frequency_cm-1": 218, "symmetry": "E", "area_percent_of_strongest": 10, "kinetic_energy_and_motion": "O 70%, Y 27%"}, {"frequency_cm-1": 228, "symmetry": "A1", "area_percent_of_strongest": 11, "kinetic_energy_and_motion": "O 76%, Y 23%"}, {"frequency_cm-1": 231, "symmetry": "E", "area_percent_of_strongest": 5, "kinetic_energy_and_motion": "Y 49%, O 48%"}, {"frequency_cm-1": 252, "symmetry": "E", "area_percent_of_strongest": 21, "kinetic_energy_and_motion": "Y 87%"}, {"frequency_cm-1": 261, "symmetry": "A1", "area_percent_of_strongest": "<1", "kinetic_energy_and_motion": "Y 65%, O 32%"}, {"frequency_cm-1": 285, "symmetry": "E", "area_percent_of_strongest": "<1", "kinetic_energy_and_motion": "O 76%, Y 24%"}, {"frequency_cm-1": 319, "symmetry": "E", "area_percent_of_strongest": 100, "kinetic_energy_and_motion": "O 95%"}, {"frequency_cm-1": 327, "symmetry": "E", "area_percent_of_strongest": 17, "kinetic_energy_and_motion": "O 96%"}, {"frequency_cm-1": 389, "symmetry": "A1", "area_percent_of_strongest": 11, "kinetic_energy_and_motion": "O 96%; stretches Y–O"}, {"frequency_cm-1": 436, "symmetry": "E", "area_percent_of_strongest": 2, "kinetic_energy_and_motion": "O 94%; stretches Y–O"}, {"frequency_cm-1": 476, "symmetry": "E", "area_percent_of_strongest": 28, "kinetic_energy_and_motion": "O 97%; stretches Y–O"}, {"frequency_cm-1": 483, "symmetry": "E", "area_percent_of_strongest": 17, "kinetic_energy_and_motion": "O 97%; stretches Y–O"}, {"frequency_cm-1": 607, "symmetry": "A1", "area_percent_of_strongest": 27, "kinetic_energy_and_motion": "O 97%; stretches Y–O"}], "optical_modes_by_where_symmetry_allows_them": {"Raman": "7A1", "infrared": "8A2", "Raman and infrared": "15E"}, "mean_electronic_permittivity": 3.9}, "ground_state": {"method": "r²SCAN", "program": "dft", "energy_above_hull_meV_per_atom": 24, "magnetic_order": "none"}, "notes_on_the_results": {"notes": ["The line at 148 cm⁻¹ is 71% as strong as the strongest, so the calculation's error could make them change places.", "The lowest frequency is too near zero to tell whether the crystal would distort, since for such a vibration a real one under 20 cm⁻¹ can't be told from an imaginary one.", "The polar mode at 12 cm⁻¹ is so soft that a small error in the forces would move it far.", "Its harmonic spectrum, by frozen waves, has a mode of 16i cm⁻¹ at q = (0, 1/2, 1), so the crystal may distort at 0 K, and all of this is for the undistorted structure.", "The remaining notes are on the crystal's structure and ground state.", "The crystal's relaxation began in space group R3 with 16 atoms in the primitive cell, and ended within 0.03 Å of the higher symmetry of space group R32."]}, "run_times": {"this_property": ["r²SCAN DFPT Γ-point phonons, permittivity and Born charges with their ground state (16 atoms, 32 k-points, further k-points of its own for the field's response): 25 s on 16 vCPUs (AMD EPYC).", "r²SCAN DFPT Raman tensors and χ⁽²⁾ with their ground state (16 atoms, 3×3×3 k-mesh, 4×4×4 k-mesh for the density and further k-points of its own for the field's response): 73 s on 16 vCPUs (AMD EPYC).", "Together these used 26 vCPU-minutes."]}}